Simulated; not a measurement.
{"formula": "BiAl2S4", "space_group": "P4/nnc", "property": "Seebeck coefficient against doping and temperature", "of": {"carriers": "holes"}, "method": {"name": "Boltzmann equation at a constant relaxation time, on r²SCAN's bands with spin–orbit coupling", "program": "The DFT code and BoltzTraP2 26.3.1", "known_error": "In our only tests with gaps over 1 eV in r²SCAN, on three oxides and TiCoSb, whose gaps reach 2.2 eV, it fell short of all 14 measured coefficients, typically by a third. Our checks add no k-points between the lines that a note describes, so a value can occasionally be off by several times what they show, above all where many bands cross near an edge, as in a supercell."}, "notes": ["Each mass is that of one parabolic band with as many holes and the same conductivity or Seebeck coefficient.", "The values without an axis are for grains of all orientations side by side.", "While one sign of carrier conducts, the coefficient depends on how the relaxation time changes with energy, and not on its length. The second set of values has scattering in proportion to the density of states, which in doped crystals missed measurements by more, nearly always falling short, and sometimes had the wrong sign.", "The highest power factor is sought among the dopings of 10¹⁷ to 10²¹ per cm³ that give the coefficient the carriers' own sign, and leave the Fermi level within 0.5 eV of the gap.", "Doping only moves the Fermi level in the static crystal's bands, which is crude at 10²¹ per cm³. Phonon drag and polarons are left out, and whether the crystal can be so doped or so heated isn't calculated.", "The remaining notes are on the crystal's structure and ground state.", "Without spin–orbit coupling, the gap in r²SCAN of a compound of Pb, Bi or Po can be far wider than the real one, as it is in PbTe and Bi₂Te₃.", "With spin–orbit coupling a gap in r²SCAN is usually too narrow, so it needn't be nearer the real one than the gap without."], "values": {"net_doping_per_cm3": [1e+18, 1e+19, 1e+20, 1e+21], "seebeck_coefficient_microvolt_per_K": {"300 K": [606, 408, 218, 74], "600 K": [697, 498, 302, 117], "900 K": [741, 543, 345, 152]}, "seebeck_coefficient_with_scattering_by_density_of_states_microvolt_per_K": {"300 K": [545, 347, 155, -2], "600 K": [633, 434, 238, 60], "900 K": [689, 491, 294, 108]}, "seebeck_coefficient_by_axis_microvolt_per_K": {"a": {"300 K": [620, 422, 233, 84], "600 K": [708, 509, 313, 123], "900 K": [750, 552, 354, 160]}, "c": {"300 K": [594, 396, 206, 62], "600 K": [686, 487, 291, 110], "900 K": [731, 532, 335, 142]}}, "conductivity_over_relaxation_time_1e18_per_ohm_m_s": {"300 K": [0.019, 0.19, 1.9, 13], "600 K": [0.012, 0.12, 1.2, 9.0], "900 K": [0.0086, 0.085, 0.84, 6.8]}, "conductivity_over_relaxation_time_by_axis_1e18_per_ohm_m_s": {"a": {"300 K": [0.013, 0.13, 1.3, 11], "600 K": [0.0094, 0.094, 0.92, 7.3], "900 K": [0.0068, 0.068, 0.67, 5.6]}, "c": {"300 K": [0.032, 0.31, 3.0, 17], "600 K": [0.018, 0.18, 1.8, 12], "900 K": [0.012, 0.12, 1.2, 9.2]}}, "undoped_seebeck_coefficient_microvolt_per_K": {"900 K": 384}, "undoped_seebeck_coefficient_with_scattering_by_density_of_states_microvolt_per_K": {"900 K": 352}, "undoped_seebeck_coefficient_by_axis_microvolt_per_K": {"a": {"900 K": 217}, "c": {"900 K": 628}}, "undoped_conductivity_over_relaxation_time_1e18_per_ohm_m_s": {"900 K": 2.8e-05}, "undoped_conductivity_over_relaxation_time_by_axis_1e18_per_ohm_m_s": {"a": {"900 K": 2.5e-05}, "c": {"900 K": 3.4e-05}}, "undoped_carriers_of_each_sign_per_cm3": {"900 K": 2100000000000000.0}, "fermi_level_below_the_valence_band_top_eV": {"300 K": [-0.12, -0.06, 0.01, 0.11], "600 K": [-0.31, -0.19, -0.07, 0.08], "900 K": [-0.52, -0.34, -0.16, 0.04]}, "conductivity_mass_in_electron_masses": {"300 K": [1.5, 1.5, 1.5, 2.2], "600 K": [2.3, 2.3, 2.3, 3.1], "900 K": [3.3, 3.3, 3.4, 4.2]}, "seebeck_mass_in_electron_masses": {"300 K": [2.4, 2.4, 2.4, 2.5], "600 K": [2.4, 2.4, 2.4, 2.2], "900 K": [2.3, 2.3, 2.3, 2.1]}, "highest_power_factor_over_relaxation_time_1e10_W_per_m_K2_s": {"300 K": 10, "600 K": 15, "900 K": 17}, "doping_at_that_power_factor_per_cm3": {"300 K": 3e+20, "600 K": 4e+20, "900 K": 6e+20}, "seebeck_coefficient_at_that_power_factor_microvolt_per_K": {"300 K": 145, "600 K": 183, "900 K": 193}, "gap_of_these_bands_eV": 2.01}, "structure": {"origin_choice": 2, "cell": {"a": 7.621, "c": 11.944}, "sites": [["Bi", "4e", 0.25, 0.25, 0.1188], ["Al", "4c", 0.25, 0.75, 0.75], ["Al", "4d", 0.25, 0.75, 0], ["S", "16k", 0.0895, 0.5944, 0.6251]], "relaxed_in": "r²SCAN", "starting_structure": "a calculated one from the Materials Project"}, "ground_state": {"method": "r²SCAN", "program": "dft", "energy_above_hull_meV_per_atom": 0, "magnetic_order": "none"}, "notes_on_the_results": {"notes": ["The bands have a gap of 2.01 eV, against a gap of 2.97 eV without spin–orbit coupling.", "Within 0.3 eV of their top, the valence bands have maxima at Z (one valley, shared by 2 bands), at A (one valley, shared by 2 bands, 0.10 eV lower), at a point near k = (0.5, 0.08, 0.5) (2 valleys, 0.26 eV lower) and at R (2 valleys, 0.28 eV lower). Here k is in the reciprocal axes of the conventional cell. Valleys with a barrier of under 15 meV between them count as one. Where two bands cross, the interpolation can make the crossing look like a valley.", "The sums count the calculated bands' states within 1.2 eV of the band edges, with BoltzTraP2's limit on the Fermi function's argument (fd._FD_XMAX) set to 60. For the second set, our script finds the mean squared velocity at each energy in bins of 0.005 meV, on up to eight randomly shifted k-meshes.", "BoltzTraP2 interpolated the bands from 243 k-points that symmetry leaves distinct, and misses further points near the edges by about 1 meV. The crystal's lattice planes lie up to 11.9 Å apart, so each k-point near a band edge was put on a line of 16 across the zone, at right angles to those planes. As a check, the sums were repeated with lines of half as many, and with a Fourier series that is smoother from one line to the next, each time with other random shifts. That changes the given tables of Seebeck coefficients and conductivities by 1% or less, with a coefficient's size taken as at least 86 μV/K and at most 500.", "The undoped values hang on the gap, and the coefficient above all on the assumption that electrons and holes have the same relaxation time. At 900 K they hold only for a perfect crystal, since a real one's defects can outnumber so few carriers. At 300 and 600 K so few carriers cross the gap that they aren't given."]}, "run_times": {"this_property": ["r²SCAN+SOC single point with band energies, 3 runs (28 atoms, 18 k-points): from 27 s (bands at 15 k-points) to 63 s (bands at 60 k-points) on 16 vCPUs (AMD EPYC), summing to 2.0 min.", "r²SCAN+SOC single point with band energies (28 atoms, 18 k-points, bands at 190 k-points): 5.5 min on 16 vCPUs (Intel Xeon).", "BoltzTraP2, band interpolation and Boltzmann transport, 3 runs (28 atoms, 22 bands): from 16 s to 20 s (both of those: 243 irreducible k-points) on 4 vCPUs (AMD EPYC), summing to 53 s.", "BoltzTraP2, band interpolation and search for valleys (28 atoms, 22 bands, 59 irreducible k-points): 3 s on 4 vCPUs (AMD EPYC).", "Together these used 2.0 vCPU-hours."]}}